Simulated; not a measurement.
{"formula": "C", "crystal": "diamond", "space_group": "Fd-3m", "property": "how much a point defect lowers the lattice thermal conductivity", "of": {"defect": "W on C's site", "site": "8a (0.125, 0.125, 0.125)", "charge": 0, "unpaired_electrons": 2, "guest's_distance_from_that_site_in_r²SCAN_Å": 0.0, "masses_amu": {"W": 183.8, "C": 12.0}, "1e20_per_cm3_as_percent_of_the_atoms": 0.056}, "series": ["Defects on C's site in diamond, at a charge of 0, as scatterers of heat", "W on C's site in diamond, at each charge, as a scatterer of heat", "W on C's site in different crystals, at a charge of 0, as a scatterer of heat"], "method": {"programs": "VASP 6.6.1 for the forces, phono3py 4.13 for three-phonon scattering and the Boltzmann equation, FourPhonon 1.3 for four-phonon scattering, and our own scripts for the sum over the three lowest branches, isotope scattering (by Tamura's formula), relaxations, force constants and T-matrix", "steps": ["The defect's spin and starting structure were taken from a separate search of ours in VASP, among several structures. By that search's energies in r²SCAN, set against HSE06's band edges, this is its stable charge for Fermi levels from 1.36 to 4.32 eV above the valence-band top, in a gap of 5.3 eV.", "It was relaxed in r²SCAN in supercells of 64 and 216 sites, and from r²SCAN's structure in HSE06 and in PBEsol in 64, each at that method's own lattice constants, with its spin held. Since one k-point can distort a defect in the small supercell, r²SCAN relaxed it there with 4 symmetric ones, and the force that one alone then leaves was taken out of the other two methods' relaxations. Its distances and stretching constants are given for the large supercell in r²SCAN, and for the small one in the other two. ", "In each of those, force constants were calculated for the guest and its first neighbours, and for any far-moved or spin-bearing atoms and their neighbours, by moves of ±0.02 Å, with symmetry used for equivalent atoms. In r²SCAN's small supercell that was done for the nearest 17 atoms, out to about the second neighbours, and every method takes the outer ones' part from there. HSE06 and PBEsol take the change from the small supercell to the large one from r²SCAN. Further out, to about 7 Å, the change in the force constants comes from the defect's strain and the pure crystal's third-order constants.", "Each phonon's rate of scattering is the T-matrix's, which holds to all orders for one defect in an endless crystal (after Mingo and others, 2010). It's averaged over the defect's orientations, multiplied by the concentration, and added to the phonon's other rates. A rate that is given for a frequency is a weighted mean over the phonons within about 12% of it, each scaled to it as the fourth power (or within about 20% and as the square, for the pure crystal's). So near a sharp resonance it can be far from the rate at that very frequency. Mass and bonds interfere, so their separate parts don't add up to the whole. A resonance here is a frequency at which one scattering channel's phase shift rises through an odd multiple of π/2, where that channel scatters as strongly as it can. It may be sharp or very broad, and is counted only if the shift goes on by at least 0.1π before it falls back. The shifts are found with the crystal's spectrum smoothed over about 0.2% of its highest frequency, so a resonance that needs a sharper feature of that spectrum, such as a flat band's edge, isn't counted. In 200 tests on coarser grids of frequencies and wavevectors, 96% gave the same result within 3%. In the others the lowest resonance moved by up to 60%, or was found on only one grid.", "The pure crystal was relaxed in each method, at 0 K and with no thermal expansion. HSE06's was relaxed in r²SCAN with the hybrid's change in the forces and stress added, as found in a supercell of 64 atoms.", "Its harmonic force constants come from moving each atom by ±0.02 Å, in r²SCAN in a supercell of 216 atoms. HSE06's and PBEsol's are those, plus the method's own difference from r²SCAN in 64 atoms. Each supercell has one k-point, away from Γ, and a cutoff of 420 eV.", "Its third- and fourth-order constants were fitted to the forces in small, randomly shaken supercells, in r²SCAN and in PBEsol. HSE06 has no fit of its own. It takes r²SCAN's, with the third order multiplied by 1.06, the ratio of the two methods' cubic forces in one shaken supercell.", "The conductivity is the lattice's alone, with three-phonon, four-phonon and natural isotope scattering, and is a mean over directions unless one is named. Relaxation times were summed over a mesh of 29,791 wavevectors, except in the three lowest branches, which our own script summed over 6,000 distinct ones that crowd towards Γ. There the three- and four-phonon rates are interpolated, with the three-phonon ones near Γ calculated on meshes two and four times as fine. For longer waves than were calculated, both are taken to fall as the square of the frequency. What the full solution of the Boltzmann equation adds to the relaxation times' result was taken from a mesh of 9,261 wavevectors, and the tunnelling between branches was added."], "known_error": "This method missed our pass mark against measurements at 300 K. For 11 impurities that give few free carriers, r²SCAN's added thermal resistivity is typically off by a factor of 1.6, either way, where the mark was 1.5. The worst three are off by 2.5 to 3, and the conductivity itself typically by 22%. Of 21 pairs of their samples that differ clearly, 15 are in the right order. A twelfth impurity gave no result. The change in the force constants is cut off beyond the nearest atoms, in every method alike. Against r²SCAN's own forces for a frozen sound wave, on ten dopants, that put the bonds' part of the scattering off by about 10% in the middle of the acoustic band, and by a typical factor of 1.5 (2.7 at worst) at the lowest frequencies tested, either way. Against published calculations of 12 defects, r²SCAN's added resistivity is within 40% for nine. For three shallow dopants it's about two to four times smaller than theirs, which we haven't explained."}, "results": {"r²SCAN": {"mean_conductivity_at_300_K_W_per_m_K": {"pure": 2250, "1e17 per cm³": 2210, "1e18 per cm³": 2050, "1e19 per cm³": 1350, "1e20 per cm³": 399, "1e21 per cm³": 80.3}, "defects_per_cm3_that_lower_it_by": {"a tenth": 1.1e+18, "half": 1.6e+19}, "with_1e20_defects_per_cm3": {"fall_at_300_K_percent": 82, "added_thermal_resistivity_at_300_K_m_K_per_kW": 2.1, "conductivity_at_300_K_with_part_of_the_scattering_W_per_m_K": {"the change of mass alone": 489, "the change of the bonds alone": 643}, "other_conductivities_W_per_m_K": {"at 200 K": {"pure": 4770, "with_defects": 433}, "at 400 K": {"pure": 1540, "with_defects": 398}, "at 600 K": {"pure": 964, "with_defects": 372}, "with boundaries that limit free paths to 20 nm, at 300 K": {"pure": 77.9, "with_defects": 60.6}, "with boundaries that limit free paths to 100 nm, at 300 K": {"pure": 314, "with_defects": 157}, "with boundaries that limit free paths to 1000 nm, at 300 K": {"pure": 1220, "with_defects": 280}}, "below_which_half_of_the_heat_is_carried_by_relaxation_times_at_300_K": {"frequency_THz": {"pure": 14}, "free_path_nm": {"pure": 500}}, "mean_scattering_rates_of_phonons_at_300_K_per_ns": {"4 THz": {"by_the_defects": 480, "by_their_mass_alone": 26, "by_their_bonds_alone": 0.58, "in_the_pure_crystal": 4.3}, "6 THz": {"by_the_defects": 81, "by_their_mass_alone": 1400, "by_their_bonds_alone": 3.2, "in_the_pure_crystal": 8.7}, "8 THz": {"by_the_defects": 44, "by_their_mass_alone": 240, "by_their_bonds_alone": 13, "in_the_pure_crystal": 13}, "12 THz": {"by_the_defects": 71, "by_their_mass_alone": 75, "by_their_bonds_alone": 220, "in_the_pure_crystal": 19}, "16 THz": {"by_the_defects": 160, "by_their_mass_alone": 54, "by_their_bonds_alone": 200, "in_the_pure_crystal": 21}, "24 THz": {"by_the_defects": 130, "by_their_mass_alone": 76, "by_their_bonds_alone": 120, "in_the_pure_crystal": 40}}}, "lowest_resonance": {"frequency_THz": 4.5}, "the_guest's_neighbours": [{"to": "4 C", "distance_Å": 1.87, "stretching_constant_eV_per_Å2": 35.8}], "C's_neighbours_in_the_pure_crystal": [{"to": "4 C", "distance_Å": 1.54, "stretching_constant_eV_per_Å2": 13.8}], "principal_stiffnesses_against_moving_that_atom_alone_eV_per_Å2": {"W": [51.8, 51.8, 51.8], "C in the pure crystal": [46.2, 46.2, 46.2]}}, "HSE06": {"mean_conductivity_at_300_K_W_per_m_K": {"pure": 2510, "1e17 per cm³": 2460, "1e18 per cm³": 2270, "1e19 per cm³": 1480, "1e20 per cm³": 430, "1e21 per cm³": 85.7}, "defects_per_cm3_that_lower_it_by": {"a tenth": 1.1e+18, "half": 1.5e+19}, "with_1e20_defects_per_cm3": {"fall_at_300_K_percent": 83, "added_thermal_resistivity_at_300_K_m_K_per_kW": 1.9, "conductivity_at_300_K_with_part_of_the_scattering_W_per_m_K": {"the change of mass alone": 513, "the change of the bonds alone": 702}, "other_conductivities_W_per_m_K": {"at 200 K": {"pure": 5440, "with_defects": 465}, "at 400 K": {"pure": 1700, "with_defects": 430}, "at 600 K": {"pure": 1060, "with_defects": 405}, "with boundaries that limit free paths to 20 nm, at 300 K": {"pure": 79.3, "with_defects": 62.1}, "with boundaries that limit free paths to 100 nm, at 300 K": {"pure": 323, "with_defects": 163}, "with boundaries that limit free paths to 1000 nm, at 300 K": {"pure": 1300, "with_defects": 296}}, "below_which_half_of_the_heat_is_carried_by_relaxation_times_at_300_K": {"frequency_THz": {"pure": 14}, "free_path_nm": {"pure": 580}}, "mean_scattering_rates_of_phonons_at_300_K_per_ns": {"4 THz": {"by_the_defects": 940, "by_their_mass_alone": 24, "by_their_bonds_alone": 0.61, "in_the_pure_crystal": 3.3}, "6 THz": {"by_the_defects": 60, "by_their_mass_alone": 1300, "by_their_bonds_alone": 3.5, "in_the_pure_crystal": 6.9}, "8 THz": {"by_the_defects": 39, "by_their_mass_alone": 270, "by_their_bonds_alone": 14, "in_the_pure_crystal": 11}, "12 THz": {"by_the_defects": 69, "by_their_mass_alone": 78, "by_their_bonds_alone": 290, "in_the_pure_crystal": 17}, "16 THz": {"by_the_defects": 160, "by_their_mass_alone": 55, "by_their_bonds_alone": 190, "in_the_pure_crystal": 19}, "24 THz": {"by_the_defects": 130, "by_their_mass_alone": 75, "by_their_bonds_alone": 120, "in_the_pure_crystal": 38}}}, "lowest_resonance": {"frequency_THz": 4.3}, "the_guest's_neighbours": [{"to": "4 C", "distance_Å": 1.86, "stretching_constant_eV_per_Å2": 37.8}], "C's_neighbours_in_the_pure_crystal": [{"to": "4 C", "distance_Å": 1.53, "stretching_constant_eV_per_Å2": 15.6}], "principal_stiffnesses_against_moving_that_atom_alone_eV_per_Å2": {"W": [51.4, 51.4, 51.4], "C in the pure crystal": [48.9, 48.9, 48.9]}}, "PBEsol": {"mean_conductivity_at_300_K_W_per_m_K": {"pure": 2220, "1e17 per cm³": 2180, "1e18 per cm³": 2030, "1e19 per cm³": 1350, "1e20 per cm³": 404, "1e21 per cm³": 80.4}, "defects_per_cm3_that_lower_it_by": {"a tenth": 1.2e+18, "half": 1.7e+19}, "with_1e20_defects_per_cm3": {"fall_at_300_K_percent": 82, "added_thermal_resistivity_at_300_K_m_K_per_kW": 2.0, "conductivity_at_300_K_with_part_of_the_scattering_W_per_m_K": {"the change of mass alone": 488, "the change of the bonds alone": 625}, "other_conductivities_W_per_m_K": {"at 200 K": {"pure": 4770, "with_defects": 439}, "at 400 K": {"pure": 1510, "with_defects": 402}, "at 600 K": {"pure": 934, "with_defects": 371}, "with boundaries that limit free paths to 20 nm, at 300 K": {"pure": 79.5, "with_defects": 62.0}, "with boundaries that limit free paths to 100 nm, at 300 K": {"pure": 319, "with_defects": 160}, "with boundaries that limit free paths to 1000 nm, at 300 K": {"pure": 1210, "with_defects": 287}}, "below_which_half_of_the_heat_is_carried_by_relaxation_times_at_300_K": {"frequency_THz": {"pure": 14}, "free_path_nm": {"pure": 490}}, "mean_scattering_rates_of_phonons_at_300_K_per_ns": {"4 THz": {"by_the_defects": 1600, "by_their_mass_alone": 30, "by_their_bonds_alone": 0.72, "in_the_pure_crystal": 4.1}, "6 THz": {"by_the_defects": 49, "by_their_mass_alone": 1500, "by_their_bonds_alone": 4.2, "in_the_pure_crystal": 8.2}, "8 THz": {"by_the_defects": 37, "by_their_mass_alone": 210, "by_their_bonds_alone": 18, "in_the_pure_crystal": 13}, "12 THz": {"by_the_defects": 75, "by_their_mass_alone": 71, "by_their_bonds_alone": 330, "in_the_pure_crystal": 19}, "16 THz": {"by_the_defects": 170, "by_their_mass_alone": 54, "by_their_bonds_alone": 190, "in_the_pure_crystal": 22}, "24 THz": {"by_the_defects": 120, "by_their_mass_alone": 80, "by_their_bonds_alone": 110, "in_the_pure_crystal": 42}}}, "lowest_resonance": {"frequency_THz": 4.1}, "the_guest's_neighbours": [{"to": "4 C", "distance_Å": 1.87, "stretching_constant_eV_per_Å2": 35.7}], "C's_neighbours_in_the_pure_crystal": [{"to": "4 C", "distance_Å": 1.54, "stretching_constant_eV_per_Å2": 14.2}], "principal_stiffnesses_against_moving_that_atom_alone_eV_per_Å2": {"W": [48.6, 48.6, 48.6], "C in the pure crystal": [45.1, 45.1, 45.1]}}}, "agreement": "At 300 K, 1e20 of these defects per cm³ lower the mean conductivity by 82% in r²SCAN, 83% in HSE06 and 82% in PBEsol. So the methods agree closely on the added resistivity, whose largest value is 1.07 times the smallest. Beside that of the C that it replaces, the guest's mean stiffness is 12% higher in r²SCAN, 5% higher in HSE06 and 8% higher in PBEsol. In r²SCAN and PBEsol the changes of mass and of the bonds scatter about equally; in HSE06 the change of mass alone scatters more than that of the bonds. The lowest resonance is at 4.5 THz in r²SCAN, 4.3 THz in HSE06 and 4.1 THz in PBEsol.", "structure": {"host": {"cell_in_Å": {"r²SCAN": {"a": 3.561}, "HSE06": {"a": 3.543}, "PBEsol": {"a": 3.555}}, "sites_in_r²SCAN": [["C", "8a", 0.125, 0.125, 0.125]], "origin_choice": 2, "starting_structure": "a measured one from the Crystallography Open Database"}, "the_guest's_place_in_r²SCAN_as_fractions_of_the_cell": [0.125, 0.125, 0.125], "nearby_atoms_in_r²SCAN_in_Å_from_the_guest_with_x_along_a_and_y_in_the_plane_of_a_and_b": [["W", 0.0, 0.0, 0.0], ["C", 1.08, -1.08, 1.08], ["C", 1.08, 1.08, -1.08], ["C", -1.08, 1.08, 1.08], ["C", -1.08, -1.08, -1.08], ["C", -0.02, -1.83, -1.83], ["C", -1.84, -1.83, -0.02], ["C", 1.83, 1.84, -0.02], ["C", 1.83, 0.02, -1.83], ["C", 0.02, 1.84, -1.83], ["C", -1.84, -0.02, -1.83], ["C", 0.02, -1.83, 1.84], ["C", 1.83, -1.83, 0.02], ["C", 1.83, -0.02, 1.84], ["C", -0.02, 1.84, 1.84], ["C", -1.84, 0.02, 1.84], ["C", -1.84, 1.84, 0.02]]}, "notes": {"on all the methods": ["These values are for this defect alone, spread at random, with no clusters or precipitates. The higher concentrations may be far more than the crystal can dissolve.", "Scattering by the defect's spin, or by its hopping between equivalent distortions, is left out.", "Spin–orbit coupling is left out.", "In r²SCAN, the added resistivity at 1e20 per cm³ changes by 1.1% without the finest mesh of wavevectors, by relaxation times, and by 2% if the second neighbours' own force constants come from the strain alone.", "In the small supercell, one k-point leaves a force of up to 0.33 eV/Å in r²SCAN on the structure that was relaxed with several. So the defect feels its periodic images strongly there, and the other methods' differences from r²SCAN are less sure.", "The pure crystal's own force constants and scattering rates were calculated once beforehand, in 65 core-hours, which the runs below leave out."]}, "run_times": ["r²SCAN relaxation in VASP, 2 runs (64 to 216 atoms): 197 to 700 s each on 32 vCPUs (AMD EPYC).", "r²SCAN relaxation in VASP (64 atoms): 52 s on 16 vCPUs (Intel Xeon).", "r²SCAN force constants in VASP (64 atoms): 285 s on 16 vCPUs (AMD EPYC).", "the change in the force constants, and the supercell's stability, 4 runs: 2 to 3 s each on 4 vCPUs (AMD EPYC, Intel Xeon).", "r²SCAN force constants in VASP, 2 runs (216 atoms): 903 to 1,168 s each on 32 vCPUs (AMD EPYC).", "the change in the force constants, matched between the supercells, 3 runs: 1 to 2 s each on 4 vCPUs (Intel Xeon).", "the T-matrix, and the Boltzmann equation in phono3py, 3 runs: 302 to 449 s each on 16 vCPUs (AMD EPYC, Intel Xeon).", "the scattering's phase shifts, for any resonances, 3 runs: 85 to 107 s each on 16 vCPUs (Intel Xeon).", "HSE06 relaxation in VASP (64 atoms): 275 s on 16 vCPUs (AMD EPYC).", "HSE06 single point, with the orbitals' phases, in VASP (64 atoms): 122 s on 16 vCPUs (Intel Xeon).", "HSE06 force constants in VASP (64 atoms): 1,109 s on 16 vCPUs (Intel Xeon).", "PBEsol relaxation in VASP (64 atoms): 67 s on 16 vCPUs (AMD EPYC).", "PBEsol force constants in VASP (64 atoms): 193 s on 16 vCPUs (AMD EPYC)."]}